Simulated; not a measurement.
{"formula": "NaMgF3", "space_group": "Pnma", "property": "the elastic constants, and the bulk, shear and Young's moduli", "method": {"name": "small strains, starting from the crystal as relaxed in vdW-DF-cx", "program": "VASP 6.6.1", "run_in": "vdW-DF-cx", "as_run": ["VASP strained the relaxed crystal, in vdW-DF-cx."], "in_general": "The cell is strained slightly along each independent direction, its atoms are relaxed, and the elastic constants are read from the stresses, in the ground state's own method and magnetic order. The moduli are Hill's means for a dense polycrystal at 0 K. They say how a perfect crystal gives at first, and nothing of when it yields or breaks. Our DFT code, VASP or ABINIT gives the forces and stresses, and our own scripts fit the constants to them. Outside our DFT code they also relax the atoms, and they correct VASP's stress for its cutoff."}, "notes": ["VASP strained the relaxed crystal, in vdW-DF-cx."], "structure": {"cell": {"a": 5.543, "b": 7.728, "c": 5.397}, "sites": [["Na", "4c", 0.0481, 0.25, 0.488], ["Mg", "4a", 0, 0, 0], ["F", "4c", 0.471, 0.25, 0.5906], ["F", "8d", 0.2047, 0.5474, 0.7021]], "relaxed_in": "vdW-DF-cx", "starting_structure": "a measured one from the Crystallography Open Database"}, "values": {"bulk_modulus_in_GPa": 69, "shear_modulus_in_GPa": 43, "Young's_modulus_in_GPa": 106}, "notes_on_the_results": {"notes": ["Elastic constants in GPa (atoms relaxed under strains of about 1%, x along a and y in the plane of a and b): C₁₁ = 131, C₁₂ = 38.3, C₁₃ = 47.2, C₂₂ = 131, C₂₃ = 35.3, C₃₃ = 117, C₄₄ = 39.3, C₅₅ = 45.0, C₆₆ = 44.3.", "A polycrystal, by Hill's mean: bulk modulus 68.8 GPa, shear modulus 42.8 GPa, Young's modulus 106 GPa, Poisson's ratio 0.24."]}, "run_times": {"this_calculation": ["The learned potential PET-OMat, finite-difference Hessian to precondition DFT's relaxation, 7 runs (20 atoms): 9 to 11 s each on 4 vCPUs (AMD EPYC), summing to 67 s.", "VASP, vdW-DF-cx relaxation in a fixed cell for the elastic constants, 7 runs (20 atoms, 90 k-points): from 1.9 min (2 steps) to 5.1 min (3 steps) on 32 vCPUs, summing to 27 min.", "Together these used 15 vCPU-hours."]}}